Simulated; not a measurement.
{"material": "V₂AlC on Si(001)", "family": "metallic compounds on silicon and germanium", "design": {"semiconductor": "Si", "face": "(001)", "contact": "V2AlC"}, "name": "V₂AlC on Si(001)", "semiconductor": "Si", "semiconductor_face": "(001)", "contact": "V2AlC", "contact_structure": "MAX phase", "contact_space_group": "P6_3/mmc", "spin": "none, so any magnetic order is left out", "terminating_element": null, "segregated_element": null, "method": "Periodic cells of alternating semiconductor and contact, each with two interfaces and its own orientation of the contact, which takes the strain. The learned potential PET-MAD chose each cell's endings and arrangement. Our DFT code then relaxed all but the semiconductor's middle in r²SCAN (PAW, 480 eV). A barrier joins r²SCAN's Fermi level to the bulk's HSE06 band edges through the electrostatic potential in that middle, with spin–orbit coupling in the valence edge. It and the interface energy are means of the cell's two interfaces. The interface energy is against the bulk semiconductor and the strained contact, whose strain energy is the learned potential's, at the chemical potentials given, which are in the middle of any range that is left free, and against the pure element for any added atoms. That with no reservoir has each cell at the potentials that favour it least, of those that the two crystals allow. A relaxation has settled once its forces are under 0.12 eV/Å and the next step promises under 0.03 eV, or once they are under 0.35 eV/Å and two steps have gained under 0.03 eV.", "check_against_measurements": {"summary": "This method failed its comparison with measurements on such contacts. Against published barriers of 12 compound contacts on Si and Ge, half of them sputtered nitrides and most with one reading, it was 0.30 eV off (root mean square). The difference between two contacts was 0.36 eV off, which is worse than the 0.26 eV of predicting none, and had the right sign in only 7 of 18 pairs that differ by 0.2 eV or more. Three of the nitrides, including the worst miss, had an amorphous layer at the interface, which the calculation lacks, but it fails without them too. SiGe and interface energies are unchecked. So these values are this method's, and aren't known to be a real contact's.", "properties": {}}, "notes": ["every interface is clean and at 0 K; the search lets the outer 3 to 4 Å of each crystal mix, which for a reactive metal can take up most or all of the contact, as that may be only 11 Å thick", "the search is short and can miss the lowest arrangement, and the barriers have no image lowering or band bending", "the k-mesh is shifted to leave out the zone's centre, so states at a band's very edge aren't sampled; a negative barrier means that the Fermi level lies in the band, and its size is rough", "VASP supplied the band edges' small steps from the k-mesh to the true extrema, and the spin–orbit shift"], "electron_barrier_eV": 0.5, "hole_barrier_eV": 0.62, "hse06_band_gap_eV": 1.12, "interface_energy_J_per_m2": 0.84, "interface_energy_with_no_reservoir_J_per_m2": 1.95, "values_are": "means over the cells", "cells_without_a_result": 0, "barrier_standard_error_eV": 0.08, "barrier_standard_error_is": "from the 0.14 eV by which such a contact's cells usually scatter", "chemical_potentials_against_the_elements_eV": {"Si": 0.0, "V": -0.41, "Al": -0.82, "C": -0.82}, "cells": [{"contact_face": "(0001)", "contact_strains_percent": [-0.2, -4.0], "area_angstrom2": 103.6, "formula": "C45Al30Si113V93", "electron_barrier_eV": 0.47, "hole_barrier_eV": 0.65, "interface_energy_J_per_m2": 0.85, "depth_of_the_deepest_atom_whose_bonding_differs_from_the_bulks_angstrom": 5.4, "k_mesh": [4, 2, 1], "largest_force_eV_per_angstrom": 0.077, "relaxation_settled": true, "thickest_mixed_layer_angstrom": 0.6, "contact_atoms": 168, "contact_atoms_over_3.6_angstrom_from_the_semiconductors": 109, "structure_from_the_learned_potential": {"lattice_angstrom": [[3.846, 7.693, 0.0], [-11.539, 3.846, 0.0], [-4.974, 0.862, 39.331]], "species": ["V", "V", "V", "V", "V", "V", "V", "V", "V", "V", "V", "V", "V", "V", "V", "C", "C", "C", "C", "C", "C", "C", "C", "C", "C", "C", "C", "C", "C", "C", "V", "V", "V", "V", "V", "V", "V", "V", "V", "V", "V", "V", "V", "V", "V", "Si", "Si", "Si", "Si", "Si", "Si", "Si", "Si", "Si", "Si", "Si", "V", "Si", "Si", "Si", "Si", "Si", "Si", "Si", "Si", "Si", "Si", "Si", "Si", "Si", "Si", "Si", "Si", "Si", "Si", "Si", "Si", "Si", "Si", "Si", "Si", "Si", "Si", "Si", "Si", "Si", "Si", "Si", "Si", "Si", "Si", "Si", "Si", "Si", "Si", "Si", "Si", "Si", "Si", "Si", "Si", "Si", "Si", "Si", "Si", "Si", "Si", "Si", "Si", "Si", "Si", "Si", "Si", "Si", "Si", "Si", "Si", "Si", "Si", "Si", "Si", "Si", "Si", "Si", "Si", "Si", "Si", "Si", "Si", "Si", "Si", "Si", "Si", "Si", "Si", "Si", "Si", "Si", "Si", "Si", "Si", "Si", "Si", "Si", "Si", "Si", "Si", "Si", "V", "V", "Si", "Si", "Si", "Si", "Si", "Si", "Si", "Si", "Si", "Si", "Si", "V", "V", "V", "V", "V", "V", "V", "V", "V", "V", "V", "V", "V", "V", "V", "C", "C", "C", "C", "C", "C", "C", "C", "C", "C", "C", "C", "C", "C", "C", "V", "V", "V", "V", "V", "V", "V", "V", "V", "V", "V", "V", "V", "V", "V", "Al", "Al", "Al", "Al", "Al", "Al", "Al", "Al", "Al", "Al", "Al", "Al", "Al", "Al", "Al", "V", "V", "V", "V", "V", "V", "V", "V", "V", "V", "V", "V", "V", "V", "V", "C", "C", "C", "C", "C", "C", "C", "C", "C", "C", "C", "C", "C", "C", "C", "V", "V", "V", "V", "V", "V", "V", "V", "V", "V", "V", "V", "V", "V", "V", "Al", "Al", "Al", "Al", "Al", "Al", "Al", "Al", "Al", "Al", "Al", "Al", "Al", "Al", "Al"], "cartesian_positions_angstrom": [[-1.202, 0.351, -13.61], [-7.29, 9.552, -13.558], [-9.819, 4.447, -13.56], [0.119, 2.957, -13.583], [1.394, 5.484, -13.566], [-5.765, 7.267, -13.486], [-2.948, 7.543, -13.496], [-1.416, 5.237, -13.538], [-8.586, 7.008, -13.507], [-2.74, 2.679, -13.511], [-0.148, 7.805, -13.498], [-4.241, 4.941, -13.465], [-4.455, 9.834, -13.458], [-7.04, 4.686, -13.464], [-5.517, 2.408, -13.431], [0.202, 1.306, -12.555], [2.749, 6.426, -12.466], [-5.936, 10.524, -12.386], [-2.62, 1.032, -12.392], [-2.849, 5.887, -12.367], [-7.245, 7.969, -12.362], [-4.426, 8.218, -12.31], [1.49, 3.848, -12.408], [-0.023, 6.164, -12.376], [-8.52, 5.383, -12.338], [-5.705, 5.633, -12.306], [-1.334, 3.621, -12.402], [-1.591, 8.476, -12.302], [-4.143, 3.33, -12.27], [-6.973, 3.091, -12.241], [-7.44, 11.246, -11.441], [-1.227, 1.97, -11.365], [-4.29, 6.591, -11.258], [-10.051, 6.03, -11.269], [-8.739, 8.72, -11.271], [-1.479, 6.82, -11.243], [-7.16, 6.355, -11.218], [-5.944, 8.932, -11.172], [1.326, 7.118, -11.197], [0.06, 4.544, -11.272], [-2.722, 4.269, -11.18], [-3.047, 9.116, -11.139], [-5.605, 3.996, -11.134], [-8.449, 3.79, -11.148], [-4.026, 1.688, -11.102], [-0.048, 1.045, -9.444], [-7.733, 10.032, -9.377], [-2.94, 7.28, -9.341], [-5.65, 6.94, -9.343], [-7.068, 4.958, -9.186], [-2.344, 1.984, -9.138], [1.366, 5.438, -9.159], [-1.695, 9.57, -9.064], [-1.138, 5.382, -9.187], [-5.388, 9.767, -8.86], [-9.33, 5.808, -8.892], [0.032, 7.604, -8.793], [2.264, 7.565, -7.831], [-5.846, 3.716, -7.583], [-1.953, 3.801, -7.613], [-9.573, 3.929, -7.447], [1.902, 3.84, -7.492], [-1.94, 7.816, -7.34], [-5.685, 7.972, -7.325], [0.013, -0.011, -6.103], [-0.044, 3.804, -6.157], [-7.67, 3.82, -6.093], [-7.705, 7.735, -6.133], [0.141, 7.665, -6.195], [-3.87, 3.896, -6.224], [-3.822, 7.708, -6.009], [0.0, 1.923, -4.76], [0.0, 5.77, -4.76], [-7.693, 5.77, -4.76], [-7.693, 9.616, -4.76], [-3.846, 1.923, -4.76], [-3.846, 5.77, -4.76], [-3.846, 9.616, -4.76], [-5.77, 9.616, -3.4], [-9.616, 5.77, -3.4], [-5.77, 1.923, -3.4], [-5.77, 5.77, -3.4], [1.923, 5.77, -3.4], [-1.923, 1.923, -3.4], [-1.923, 5.77, -3.4], [-9.616, 3.846, -2.04], [-9.616, 7.693, -2.04], [-5.77, 3.846, -2.04], [-5.77, 7.693, -2.04], [1.923, 7.693, -2.04], [-1.923, 3.846, -2.04], [-1.923, 7.693, -2.04], [-3.846, 7.693, -0.68], [-7.693, 3.846, -0.68], [0.0, 7.693, -0.68], [-3.846, 3.846, -0.68], [-7.693, 7.693, -0.68], [0.0, 0.0, -0.68], [0.0, 3.846, -0.68], [-3.846, 9.616, 0.68], [-7.693, 5.77, 0.68], [-3.846, 1.923, 0.68], [-3.846, 5.77, 0.68], [-7.693, 9.616, 0.68], [0.0, 1.923, 0.68], [0.0, 5.77, 0.68], [-1.923, 5.77, 2.04], [-5.77, 1.923, 2.04], [1.923, 5.77, 2.04], [-1.923, 1.923, 2.04], [-5.77, 5.77, 2.04], [-5.77, 9.616, 2.04], [-9.616, 5.77, 2.04], [-1.923, 7.693, 3.4], [-5.77, 3.846, 3.4], [1.923, 7.693, 3.4], [-1.923, 3.846, 3.4], [-5.77, 7.693, 3.4], [-9.616, 3.846, 3.4], [-9.616, 7.693, 3.4], [0.0, 3.846, 4.76], [0.0, 7.693, 4.76], [-7.693, 7.693, 4.76], [0.0, 0.0, 4.76], [-3.846, 3.846, 4.76], [-3.846, 7.693, 4.76], [-7.693, 3.846, 4.76], [-0.027, 5.756, 6.216], [-3.781, 1.948, 6.167], [-7.778, 9.6, 6.107], [-0.032, 1.916, 6.16], [-3.752, 5.774, 6.124], [-3.917, 9.629, 6.108], [-7.634, 5.762, 6.035], [-5.714, 5.844, 7.337], [-9.525, 5.618, 7.337], [-5.801, 2.139, 7.388], [-5.881, 9.557, 7.431], [1.909, 5.546, 7.569], [-1.908, 1.984, 7.669], [-1.933, 5.791, 7.656], [-9.596, 3.767, 8.746], [-5.857, 7.648, 8.779], [-9.544, 7.34, 8.82], [-5.626, 4.057, 8.782], [-2.108, 8.167, 8.926], [2.012, 6.998, 9.404], [-1.942, 3.982, 9.378], [-1.907, 1.656, 10.076], [-2.04, 6.268, 10.186], [-7.662, 7.267, 10.262], [-4.093, 7.826, 10.325], [-11.217, 4.379, 10.333], [0.261, 3.085, 10.385], [-0.188, 7.977, 10.454], [-4.064, 2.732, 10.467], [-4.23, 5.162, 10.472], [0.303, 5.538, 10.532], [-7.06, 4.582, 10.53], [-7.803, 9.703, 10.618], [-4.78, 10.362, 10.616], [-2.063, 4.046, 12.299], [2.038, 6.834, 12.35], [-2.244, 8.909, 12.403], [-9.206, 5.834, 12.448], [-0.46, 1.733, 12.446], [-6.409, 6.087, 12.448], [-6.646, 10.931, 12.481], [-3.562, 6.397, 12.478], [-0.748, 6.612, 12.508], [-3.307, 1.486, 12.512], [-5.065, 8.695, 12.508], [-4.886, 3.815, 12.514], [-7.913, 8.354, 12.55], [0.792, 4.267, 12.555], [-7.65, 3.553, 12.607], [-1.939, 2.436, 13.568], [3.422, 7.785, 13.568], [-3.471, 4.726, 13.57], [-0.685, 4.958, 13.587], [2.154, 5.237, 13.61], [0.626, 7.537, 13.617], [-5.025, 7.04, 13.615], [-4.771, 2.161, 13.621], [-2.199, 7.318, 13.618], [-9.136, 4.227, 13.639], [-3.716, 9.581, 13.636], [0.882, 2.643, 13.643], [-6.561, 9.328, 13.645], [-7.851, 6.741, 13.657], [-6.302, 4.502, 13.698], [-1.858, 0.785, 14.732], [-2.123, 5.652, 14.741], [-0.614, 3.349, 14.744], [-3.386, 3.113, 14.747], [-8.042, 10.035, 14.754], [-10.6, 4.879, 14.767], [0.699, 5.923, 14.768], [-0.842, 8.236, 14.772], [-4.919, 5.422, 14.774], [-6.467, 7.704, 14.782], [-9.311, 7.444, 14.786], [-3.648, 7.973, 14.782], [-5.206, 10.276, 14.797], [-6.21, 2.825, 14.796], [-7.772, 5.162, 14.81], [0.753, 4.288, 16.951], [2.039, 6.857, 16.946], [-0.781, 6.596, 16.948], [-3.591, 6.342, 16.956], [-0.53, 1.724, 16.946], [-3.337, 1.473, 16.943], [-2.312, 8.905, 16.965], [-5.134, 8.648, 16.961], [-7.96, 8.395, 16.953], [-2.061, 4.037, 16.946], [-4.872, 3.78, 16.956], [-7.702, 3.517, 16.967], [-6.684, 10.954, 16.956], [-6.414, 6.087, 16.964], [-9.25, 5.824, 16.964], [-9.308, 7.456, 19.144], [-8.026, 10.018, 19.144], [0.697, 5.914, 19.141], [-2.122, 5.658, 19.142], [-10.592, 4.889, 19.144], [-1.868, 0.786, 19.141], [-0.838, 8.222, 19.142], [-3.664, 7.967, 19.144], [-6.488, 7.712, 19.144], [-0.586, 3.349, 19.142], [-3.404, 3.093, 19.141], [-6.226, 2.839, 19.144], [-5.206, 10.276, 19.144], [-4.944, 5.403, 19.143], [-7.769, 5.147, 19.144], [2.154, 5.233, 20.292], [-0.41, 0.105, 20.292], [0.619, 7.54, 20.291], [-2.201, 7.285, 20.289], [0.872, 2.67, 20.291], [-1.945, 2.411, 20.29], [-4.766, 2.156, 20.291], [-3.744, 9.595, 20.29], [-6.568, 9.338, 20.292], [-0.663, 4.976, 20.289], [-3.484, 4.72, 20.29], [-6.308, 4.466, 20.291], [-9.132, 4.21, 20.291], [-5.026, 7.03, 20.291], [-7.85, 6.774, 20.292], [0.797, 4.292, 21.445], [2.082, 6.856, 21.443], [-0.738, 6.598, 21.439], [-3.562, 6.346, 21.434], [-0.483, 1.73, 21.444], [-3.301, 1.471, 21.438], [-2.282, 8.91, 21.438], [-5.11, 8.659, 21.438], [-7.928, 8.4, 21.445], [-2.018, 4.035, 21.439], [-4.845, 3.782, 21.436], [-7.674, 3.528, 21.439], [-6.644, 10.964, 21.446], [-6.391, 6.094, 21.437], [-9.211, 5.835, 21.445], [-9.272, 7.454, 23.649], [-7.983, 10.028, 23.652], [0.747, 5.915, 23.636], [-2.091, 5.657, 23.616], [-10.551, 4.891, 23.655], [-1.816, 0.785, 23.63], [-0.805, 8.223, 23.605], [-3.652, 7.972, 23.601], [-6.456, 7.725, 23.63], [-0.549, 3.349, 23.646], [-3.365, 3.104, 23.61], [-6.212, 2.856, 23.602], [-5.18, 10.284, 23.642], [-4.92, 5.419, 23.596], [-7.742, 5.157, 23.629]]}, "structure_relaxed_in_r2scan": {"lattice_angstrom": [[3.846, 7.693, 0.0], [-11.539, 3.846, 0.0], [-4.969, 0.902, 39.285]], "species": ["V", "V", "V", "V", "V", "V", "V", "V", "V", "V", "V", "V", "V", "V", "V", "C", "C", "C", "C", "C", "C", "C", "C", "C", "C", "C", "C", "C", "C", "C", "V", "V", "V", "V", "V", "V", "V", "V", "V", "V", "V", "V", "V", "V", "V", "Si", "Si", "Si", "Si", "Si", "Si", "Si", "Si", "Si", "Si", "Si", "V", "Si", "Si", "Si", "Si", "Si", "Si", "Si", "Si", "Si", "Si", "Si", "Si", "Si", "Si", "Si", "Si", "Si", "Si", "Si", "Si", "Si", "Si", "Si", "Si", "Si", "Si", "Si", "Si", "Si", "Si", "Si", "Si", "Si", "Si", "Si", "Si", "Si", "Si", "Si", "Si", "Si", "Si", "Si", "Si", "Si", "Si", "Si", "Si", "Si", "Si", "Si", "Si", "Si", "Si", "Si", "Si", "Si", "Si", "Si", "Si", "Si", "Si", "Si", "Si", "Si", "Si", "Si", "Si", "Si", "Si", "Si", "Si", "Si", "Si", "Si", "Si", "Si", "Si", "Si", "Si", "Si", "Si", "Si", "Si", "Si", "Si", "Si", "Si", "Si", "Si", "Si", "V", "V", "Si", "Si", "Si", "Si", "Si", "Si", "Si", "Si", "Si", "Si", "Si", "V", "V", "V", "V", "V", "V", "V", "V", "V", "V", "V", "V", "V", "V", "V", "C", "C", "C", "C", "C", "C", "C", "C", "C", "C", "C", "C", "C", "C", "C", "V", "V", "V", "V", "V", "V", "V", "V", "V", "V", "V", "V", "V", "V", "V", "Al", "Al", "Al", "Al", "Al", "Al", "Al", "Al", "Al", "Al", "Al", "Al", "Al", "Al", "Al", "V", "V", "V", "V", "V", "V", "V", "V", "V", "V", "V", "V", "V", "V", "V", "C", "C", "C", "C", "C", "C", "C", "C", "C", "C", "C", "C", "C", "C", "C", "V", "V", "V", "V", "V", "V", "V", "V", "V", "V", "V", "V", "V", "V", "V", "Al", "Al", "Al", "Al", "Al", "Al", "Al", "Al", "Al", "Al", "Al", "Al", "Al", "Al", "Al"], "cartesian_positions_angstrom": [[-1.184, 0.322, -13.603], [-7.284, 9.529, -13.544], [-9.824, 4.424, -13.549], [0.119, 2.929, -13.577], [1.41, 5.453, -13.562], [-5.761, 7.242, -13.458], [-2.951, 7.511, -13.478], [-1.41, 5.209, -13.538], [-8.579, 6.982, -13.497], [-2.723, 2.647, -13.504], [-0.137, 7.78, -13.493], [-4.228, 4.925, -13.454], [-4.45, 9.807, -13.443], [-7.032, 4.661, -13.447], [-5.501, 2.387, -13.428], [0.2, 1.284, -12.548], [2.754, 6.39, -12.46], [-5.942, 10.49, -12.382], [-2.621, 1.006, -12.386], [-2.849, 5.867, -12.355], [-7.25, 7.934, -12.346], [-4.426, 8.187, -12.282], [1.487, 3.822, -12.407], [-0.026, 6.132, -12.385], [-8.52, 5.353, -12.339], [-5.697, 5.608, -12.301], [-1.338, 3.59, -12.396], [-1.588, 8.451, -12.303], [-4.138, 3.304, -12.276], [-6.969, 3.06, -12.237], [-7.449, 11.226, -11.429], [-1.236, 1.935, -11.35], [-4.309, 6.56, -11.208], [-10.053, 6.018, -11.279], [-8.747, 8.677, -11.251], [-1.484, 6.802, -11.236], [-7.179, 6.312, -11.185], [-5.97, 8.9, -11.144], [1.308, 7.086, -11.196], [0.041, 4.51, -11.278], [-2.746, 4.248, -11.19], [-3.041, 9.09, -11.127], [-5.592, 3.972, -11.119], [-8.451, 3.749, -11.145], [-4.027, 1.665, -11.078], [0.003, 1.066, -9.433], [-7.782, 10.01, -9.358], [-2.894, 7.282, -9.318], [-5.716, 6.978, -9.325], [-7.099, 4.888, -9.202], [-2.313, 1.941, -9.113], [1.312, 5.379, -9.2], [-1.697, 9.634, -9.07], [-1.128, 5.316, -9.234], [-5.396, 9.794, -8.888], [-9.313, 5.852, -8.902], [0.005, 7.599, -8.839], [2.221, 7.548, -7.815], [-5.847, 3.75, -7.552], [-1.961, 3.774, -7.606], [-9.624, 3.939, -7.466], [1.905, 3.857, -7.49], [-1.934, 7.914, -7.318], [-5.7, 8.014, -7.311], [-0.019, -0.008, -6.09], [-0.041, 3.802, -6.148], [-7.71, 3.818, -6.102], [-7.714, 7.744, -6.123], [0.145, 7.66, -6.191], [-3.868, 3.904, -6.206], [-3.834, 7.711, -6.012], [0.0, 1.923, -4.76], [0.0, 5.77, -4.76], [-7.693, 5.77, -4.76], [-7.693, 9.616, -4.76], [-3.846, 1.923, -4.76], [-3.846, 5.77, -4.76], [-3.846, 9.616, -4.76], [-5.77, 9.616, -3.4], [-9.616, 5.77, -3.4], [-5.77, 1.923, -3.4], [-5.77, 5.77, -3.4], [1.923, 5.77, -3.4], [-1.923, 1.923, -3.4], [-1.923, 5.77, -3.4], [-9.616, 3.846, -2.04], [-9.616, 7.693, -2.04], [-5.77, 3.846, -2.04], [-5.77, 7.693, -2.04], [1.923, 7.693, -2.04], [-1.923, 3.846, -2.04], [-1.923, 7.693, -2.04], [-3.846, 7.693, -0.68], [-7.693, 3.846, -0.68], [0.0, 7.693, -0.68], [-3.846, 3.846, -0.68], [-7.693, 7.693, -0.68], [0.0, 0.0, -0.68], [0.0, 3.846, -0.68], [-3.846, 9.616, 0.68], [-7.693, 5.77, 0.68], [-3.846, 1.923, 0.68], [-3.846, 5.77, 0.68], [-7.693, 9.616, 0.68], [0.0, 1.923, 0.68], [0.0, 5.77, 0.68], [-1.923, 5.77, 2.04], [-5.77, 1.923, 2.04], [1.923, 5.77, 2.04], [-1.923, 1.923, 2.04], [-5.77, 5.77, 2.04], [-5.77, 9.616, 2.04], [-9.616, 5.77, 2.04], [-1.923, 7.693, 3.4], [-5.77, 3.846, 3.4], [1.923, 7.693, 3.4], [-1.923, 3.846, 3.4], [-5.77, 7.693, 3.4], [-9.616, 3.846, 3.4], [-9.616, 7.693, 3.4], [0.0, 3.846, 4.76], [0.0, 7.693, 4.76], [-7.693, 7.693, 4.76], [0.0, 0.0, 4.76], [-3.846, 3.846, 4.76], [-3.846, 7.693, 4.76], [-7.693, 3.846, 4.76], [-0.035, 5.748, 6.218], [-3.78, 1.943, 6.168], [-7.781, 9.595, 6.106], [-0.036, 1.92, 6.164], [-3.753, 5.768, 6.128], [-3.918, 9.624, 6.098], [-7.628, 5.767, 6.026], [-5.719, 5.839, 7.341], [-9.515, 5.633, 7.323], [-5.811, 2.087, 7.38], [-5.876, 9.532, 7.421], [1.904, 5.546, 7.577], [-1.909, 2.023, 7.671], [-1.938, 5.717, 7.668], [-9.636, 3.768, 8.698], [-5.818, 7.643, 8.797], [-9.519, 7.333, 8.836], [-5.633, 4.006, 8.737], [-2.101, 8.198, 9.03], [1.996, 7.041, 9.403], [-1.937, 3.928, 9.364], [-1.919, 1.648, 10.137], [-2.026, 6.201, 10.208], [-7.628, 7.248, 10.281], [-4.082, 7.851, 10.381], [-11.198, 4.4, 10.334], [0.277, 3.104, 10.407], [-0.186, 7.98, 10.476], [-4.159, 2.716, 10.466], [-4.319, 5.167, 10.502], [0.338, 5.559, 10.56], [-6.972, 4.572, 10.541], [-7.807, 9.717, 10.598], [-4.9, 10.481, 10.66], [-2.046, 4.057, 12.351], [2.036, 6.839, 12.348], [-2.207, 8.905, 12.361], [-9.224, 5.851, 12.448], [-0.474, 1.768, 12.428], [-6.367, 6.114, 12.403], [-6.661, 10.95, 12.474], [-3.553, 6.42, 12.469], [-0.734, 6.627, 12.513], [-3.294, 1.508, 12.518], [-5.043, 8.709, 12.511], [-4.855, 3.812, 12.542], [-7.897, 8.369, 12.542], [0.788, 4.272, 12.563], [-7.647, 3.568, 12.612], [-1.935, 2.444, 13.6], [3.414, 7.803, 13.578], [-3.461, 4.745, 13.595], [-0.684, 4.968, 13.612], [2.153, 5.248, 13.614], [0.632, 7.553, 13.633], [-5.02, 7.058, 13.625], [-4.768, 2.169, 13.647], [-2.195, 7.33, 13.619], [-9.138, 4.232, 13.641], [-3.705, 9.603, 13.634], [0.885, 2.652, 13.658], [-6.564, 9.342, 13.647], [-7.85, 6.746, 13.638], [-6.291, 4.514, 13.688], [-1.868, 0.798, 14.741], [-2.125, 5.678, 14.75], [-0.604, 3.352, 14.762], [-3.392, 3.128, 14.772], [-8.042, 10.044, 14.755], [-10.604, 4.89, 14.766], [0.691, 5.929, 14.771], [-0.85, 8.244, 14.778], [-4.927, 5.437, 14.772], [-6.479, 7.712, 14.768], [-9.301, 7.463, 14.776], [-3.652, 7.986, 14.777], [-5.21, 10.289, 14.788], [-6.22, 2.845, 14.794], [-7.767, 5.169, 14.8], [0.748, 4.294, 16.946], [2.029, 6.863, 16.941], [-0.788, 6.602, 16.948], [-3.6, 6.349, 16.952], [-0.538, 1.729, 16.944], [-3.346, 1.478, 16.942], [-2.325, 8.91, 16.955], [-5.148, 8.653, 16.954], [-7.971, 8.401, 16.947], [-2.065, 4.044, 16.946], [-4.885, 3.788, 16.952], [-7.715, 3.522, 16.961], [-6.695, 10.961, 16.95], [-6.426, 6.094, 16.956], [-9.262, 5.832, 16.953], [-9.313, 7.466, 19.13], [-8.032, 10.029, 19.13], [0.694, 5.925, 19.126], [-2.126, 5.668, 19.126], [-10.597, 4.9, 19.13], [-1.873, 0.796, 19.125], [-0.843, 8.234, 19.125], [-3.667, 7.978, 19.128], [-6.494, 7.724, 19.13], [-0.59, 3.36, 19.127], [-3.408, 3.103, 19.125], [-6.231, 2.849, 19.128], [-5.213, 10.287, 19.132], [-4.95, 5.413, 19.128], [-7.775, 5.158, 19.129], [2.157, 5.243, 20.278], [-0.406, 0.115, 20.277], [0.624, 7.549, 20.274], [-2.196, 7.294, 20.271], [0.876, 2.68, 20.276], [-1.939, 2.42, 20.273], [-4.761, 2.164, 20.273], [-3.74, 9.605, 20.273], [-6.566, 9.348, 20.278], [-0.657, 4.985, 20.273], [-3.478, 4.729, 20.271], [-6.305, 4.476, 20.273], [-9.129, 4.22, 20.276], [-5.023, 7.04, 20.272], [-7.847, 6.784, 20.277], [0.808, 4.303, 21.428], [2.092, 6.868, 21.426], [-0.726, 6.609, 21.419], [-3.55, 6.356, 21.412], [-0.472, 1.74, 21.426], [-3.288, 1.481, 21.419], [-2.27, 8.92, 21.415], [-5.096, 8.668, 21.418], [-7.918, 8.409, 21.428], [-2.005, 4.045, 21.418], [-4.833, 3.792, 21.413], [-7.662, 3.54, 21.419], [-6.634, 10.973, 21.428], [-6.379, 6.104, 21.417], [-9.2, 5.846, 21.427], [-9.255, 7.468, 23.625], [-7.96, 10.043, 23.627], [0.776, 5.928, 23.613], [-2.067, 5.669, 23.584], [-10.53, 4.903, 23.628], [-1.79, 0.798, 23.606], [-0.783, 8.237, 23.578], [-3.635, 7.985, 23.572], [-6.444, 7.744, 23.602], [-0.523, 3.361, 23.618], [-3.344, 3.119, 23.581], [-6.192, 2.871, 23.571], [-5.163, 10.299, 23.608], [-4.903, 5.434, 23.566], [-7.729, 5.172, 23.6]]}}, {"contact_face": "(0001)", "contact_strains_percent": [4.8, -2.1], "area_angstrom2": 88.8, "formula": "C48Al36Si98V99", "electron_barrier_eV": 0.52, "hole_barrier_eV": 0.6, "interface_energy_J_per_m2": 0.84, "depth_of_the_deepest_atom_whose_bonding_differs_from_the_bulks_angstrom": 6.8, "k_mesh": [4, 4, 1], "largest_force_eV_per_angstrom": 0.069, "relaxation_settled": true, "thickest_mixed_layer_angstrom": 1.1, "contact_atoms": 183, "contact_atoms_over_3.6_angstrom_from_the_semiconductors": 134, "structure_from_the_learned_potential": {"lattice_angstrom": [[3.846, 7.693, 0.0], [-7.693, 7.693, 0.0], [-1.104, 3.378, 45.516]], "species": ["V", "V", "V", "V", "V", "V", "V", "V", "V", "V", "V", "V", "C", "C", "C", "C", "C", "C", "C", "C", "C", "C", "C", "C", "V", "V", "V", "V", "V", "V", "V", "V", "V", "V", "V", "V", "Si", "Si", "Si", "Si", "Si", "Si", "Si", "Si", "Si", "Si", "V", "Si", "Si", "Si", "Si", "Si", "Si", "Si", "Si", "Si", "Si", "Si", "Si", "Si", "Si", "Si", "Si", "Si", "Si", "Si", "Si", "Si", "Si", "Si", "Si", "Si", "Si", "Si", "Si", "Si", "Si", "Si", "Si", "Si", "Si", "Si", "Si", "Si", "Si", "Si", "Si", "Si", "Si", "Si", "Si", "Si", "Si", "Si", "Si", "Si", "Si", "Si", "Si", "Si", "Si", "Si", "Si", "Si", "Si", "Si", "Si", "Si", "Si", "Si", "Si", "Si", "Si", "Si", "Si", "Si", "Si", "Si", "Si", "Si", "Si", "Si", "Si", "Si", "Si", "Si", "V", "V", "Si", "Si", "Si", "Si", "Si", "Si", "Si", "Si", "Si", "V", "V", "V", "V", "V", "V", "V", "V", "V", "V", "V", "V", "C", "C", "C", "C", "C", "C", "C", "C", "C", "C", "C", "C", "V", "V", "V", "V", "V", "V", "V", "V", "V", "V", "V", "V", "Al", "Al", "Al", "Al", "Al", "Al", "Al", "Al", "Al", "Al", "Al", "Al", "V", "V", "V", "V", "V", "V", "V", "V", "V", "V", "V", "V", "C", "C", "C", "C", "C", "C", "C", "C", "C", "C", "C", "C", "V", "V", "V", "V", "V", "V", "V", "V", "V", "V", "V", "V", "Al", "Al", "Al", "Al", "Al", "Al", "Al", "Al", "Al", "Al", "Al", "Al", "V", "V", "V", "V", "V", "V", "V", "V", "V", "V", "V", "V", "C", "C", "C", "C", "C", "C", "C", "C", "C", "C", "C", "C", "V", "V", "V", "V", "V", "V", "V", "V", "V", "V", "V", "V", "Al", "Al", "Al", "Al", "Al", "Al", "Al", "Al", "Al", "Al", "Al", "Al"], "cartesian_positions_angstrom": [[-2.188, 8.546, -13.552], [-0.609, 5.972, -13.49], [-3.48, 5.966, -13.471], [-5.113, 8.532, -13.503], [-0.92, 11.164, -13.476], [0.705, 8.577, -13.517], [-3.808, 11.183, -13.486], [-1.892, 3.459, -13.448], [1.02, 3.435, -13.454], [-0.272, 0.857, -13.467], [-2.542, 13.695, -13.451], [2.327, 5.995, -13.471], [-3.691, 9.419, -12.521], [-2.069, 6.828, -12.402], [-0.809, 9.414, -12.456], [-0.486, 4.31, -12.346], [0.809, 6.863, -12.433], [-3.377, 4.313, -12.312], [-6.559, 9.412, -12.371], [-4.98, 6.867, -12.364], [2.081, 9.439, -12.37], [-2.43, 12.003, -12.328], [-5.26, 11.973, -12.328], [-3.998, 14.558, -12.3], [-2.31, 10.226, -11.373], [-3.516, 7.736, -11.37], [-0.362, 2.582, -11.28], [-0.66, 7.713, -11.344], [0.954, 5.199, -11.325], [-1.966, 5.151, -11.116], [-5.098, 10.2, -11.288], [0.53, 10.269, -11.272], [-4.889, 5.211, -11.254], [2.177, 7.748, -11.279], [-6.481, 7.763, -11.2], [-3.905, 12.896, -11.145], [-1.854, 3.168, -9.401], [-3.593, 9.363, -9.441], [-3.826, 6.387, -9.397], [-0.148, 6.2, -9.457], [-0.446, 1.088, -9.323], [0.483, 8.68, -9.31], [-1.304, 10.318, -9.187], [-2.334, 13.553, -9.067], [2.19, 5.623, -9.046], [-5.927, 9.692, -8.933], [-1.852, 7.829, -8.613], [2.028, 7.62, -7.696], [-5.807, 7.732, -7.601], [-1.936, 11.747, -7.461], [1.902, 3.85, -7.508], [-1.934, 3.555, -7.13], [-2.016, 5.469, -8.309], [-1.964, 9.211, -6.739], [3.859, 7.692, -6.136], [0.083, 3.84, -6.05], [-0.015, 7.684, -6.276], [-0.088, 11.557, -6.037], [-3.82, 7.664, -6.259], [-3.887, 11.53, -6.131], [0.0, 1.923, -4.76], [0.0, 5.77, -4.76], [0.0, 9.616, -4.76], [-3.846, 5.77, -4.76], [-3.846, 9.616, -4.76], [-3.846, 13.462, -4.76], [-1.923, 13.462, -3.4], [-5.77, 9.616, -3.4], [1.923, 5.77, -3.4], [1.923, 9.616, -3.4], [-1.923, 5.77, -3.4], [-1.923, 9.616, -3.4], [-5.77, 7.693, -2.04], [-5.77, 11.539, -2.04], [1.923, 7.693, -2.04], [-1.923, 3.846, -2.04], [-1.923, 7.693, -2.04], [-1.923, 11.539, -2.04], [0.0, 11.539, -0.68], [-3.846, 7.693, -0.68], [-3.846, 11.539, -0.68], [3.846, 7.693, -0.68], [0.0, 3.846, -0.68], [0.0, 7.693, -0.68], [-3.846, 5.77, 0.68], [-3.846, 9.616, 0.68], [-3.846, 13.462, 0.68], [0.0, 1.923, 0.68], [0.0, 5.77, 0.68], [0.0, 9.616, 0.68], [1.923, 9.616, 2.04], [-1.923, 5.77, 2.04], [-1.923, 9.616, 2.04], [-1.923, 13.462, 2.04], [-5.77, 9.616, 2.04], [1.923, 5.77, 2.04], [-1.923, 3.846, 3.4], [-1.923, 7.693, 3.4], [-1.923, 11.539, 3.4], [-5.77, 7.693, 3.4], [-5.77, 11.539, 3.4], [1.923, 7.693, 3.4], [3.846, 7.693, 4.76], [0.0, 3.846, 4.76], [0.0, 7.693, 4.76], [0.0, 11.539, 4.76], [-3.846, 7.693, 4.76], [-3.846, 11.539, 4.76], [-0.012, 1.933, 6.178], [0.009, 5.766, 6.005], [-0.002, 9.627, 6.19], [-3.97, 5.753, 6.112], [-3.83, 9.623, 6.195], [-3.756, 13.457, 6.113], [-1.948, 5.582, 7.225], [1.935, 5.854, 7.265], [-5.768, 9.774, 7.547], [1.91, 9.634, 7.597], [-1.908, 9.606, 7.615], [-1.936, 13.411, 7.662], [-1.842, 7.303, 8.672], [1.894, 4.136, 8.753], [1.852, 7.587, 8.762], [-1.904, 3.951, 8.88], [-5.852, 8.332, 9.395], [-1.879, 11.281, 9.398], [-5.781, 5.938, 10.054], [-1.828, 8.966, 10.193], [0.032, 4.373, 10.194], [0.059, 7.212, 10.261], [-4.077, 12.241, 10.336], [3.526, 7.214, 10.341], [-3.659, 7.244, 10.374], [-3.595, 4.675, 10.415], [0.385, 9.894, 10.477], [-4.144, 9.749, 10.55], [0.159, 1.908, 10.568], [-1.756, 11.079, 12.255], [-5.915, 8.559, 12.302], [-1.491, 5.971, 12.332], [1.37, 5.97, 12.331], [-3.419, 13.645, 12.381], [2.74, 8.536, 12.391], [-0.212, 8.545, 12.423], [-4.338, 5.98, 12.438], [-2.761, 3.426, 12.474], [-3.069, 8.556, 12.46], [0.142, 3.393, 12.47], [-4.652, 11.112, 12.513], [-1.906, 12.794, 13.479], [1.301, 7.66, 13.474], [-7.341, 7.688, 13.48], [-0.002, 5.145, 13.494], [-0.316, 10.265, 13.523], [-1.584, 7.655, 13.517], [-3.157, 10.274, 13.532], [-1.263, 2.542, 13.531], [-4.81, 12.834, 13.53], [-2.86, 5.136, 13.549], [-4.475, 7.687, 13.537], [-6.064, 10.232, 13.536], [-5.884, 6.828, 14.589], [2.779, 6.824, 14.597], [-0.442, 11.956, 14.613], [-0.096, 6.816, 14.605], [-1.699, 9.4, 14.619], [1.189, 9.365, 14.615], [0.234, 1.668, 14.62], [-3.277, 11.964, 14.624], [-1.373, 4.273, 14.627], [1.493, 4.283, 14.624], [-2.971, 6.82, 14.639], [-4.586, 9.378, 14.637], [-1.504, 5.957, 16.788], [0.095, 3.389, 16.784], [-5.996, 8.511, 16.781], [-4.405, 5.96, 16.781], [-2.793, 3.39, 16.78], [2.656, 8.516, 16.779], [-3.435, 13.659, 16.779], [-1.829, 11.086, 16.785], [-0.224, 8.517, 16.782], [1.374, 5.963, 16.78], [-4.715, 11.091, 16.783], [-3.107, 8.524, 16.788], [-1.379, 4.254, 18.945], [0.224, 1.69, 18.945], [-5.867, 6.819, 18.947], [-4.262, 4.256, 18.945], [1.187, 9.383, 18.945], [2.788, 6.82, 18.947], [-3.302, 11.95, 18.945], [-1.697, 9.383, 18.947], [-0.095, 6.82, 18.948], [1.507, 4.255, 18.945], [-4.584, 9.384, 18.944], [-2.982, 6.819, 18.946], [-2.863, 5.116, 20.054], [-1.26, 2.551, 20.053], [-7.351, 7.681, 20.055], [-1.902, 12.809, 20.054], [-0.298, 10.245, 20.054], [1.304, 7.681, 20.055], [-4.787, 12.809, 20.054], [-3.184, 10.245, 20.052], [-1.582, 7.68, 20.054], [0.021, 5.116, 20.054], [-6.069, 10.245, 20.052], [-4.466, 7.681, 20.054], [-1.462, 5.976, 21.163], [0.141, 3.412, 21.162], [-5.949, 8.542, 21.162], [-4.347, 5.977, 21.163], [-2.744, 3.412, 21.162], [2.705, 8.541, 21.163], [-3.385, 13.669, 21.163], [-1.783, 11.105, 21.162], [-0.18, 8.541, 21.163], [1.423, 5.976, 21.163], [-4.667, 11.105, 21.162], [-3.065, 8.541, 21.162], [-1.335, 4.28, 23.323], [0.268, 1.716, 23.323], [-5.822, 6.844, 23.323], [-4.22, 4.28, 23.323], [1.229, 9.41, 23.323], [2.832, 6.844, 23.323], [-3.258, 11.973, 23.323], [-1.656, 9.41, 23.323], [-0.052, 6.845, 23.323], [1.551, 4.28, 23.323], [-4.54, 9.41, 23.323], [-2.938, 6.845, 23.323], [-1.465, 5.974, 25.486], [0.137, 3.41, 25.486], [-5.953, 8.538, 25.485], [-4.35, 5.973, 25.486], [-2.748, 3.41, 25.486], [2.701, 8.538, 25.485], [-3.389, 13.666, 25.487], [-1.786, 11.102, 25.488], [-0.183, 8.538, 25.486], [1.42, 5.974, 25.487], [-4.67, 11.103, 25.487], [-3.068, 8.538, 25.486], [-2.865, 5.115, 26.595], [-1.264, 2.551, 26.595], [-7.354, 7.678, 26.594], [-1.904, 12.807, 26.598], [-0.302, 10.243, 26.597], [1.3, 7.678, 26.596], [-4.789, 12.807, 26.598], [-3.186, 10.242, 26.598], [-1.584, 7.678, 26.595], [0.019, 5.115, 26.596], [-6.071, 10.244, 26.594], [-4.468, 7.678, 26.594], [-1.379, 4.256, 27.704], [0.223, 1.689, 27.699], [-5.867, 6.82, 27.704], [-4.261, 4.255, 27.705], [1.185, 9.381, 27.702], [2.786, 6.818, 27.704], [-3.302, 11.945, 27.707], [-1.698, 9.378, 27.704], [-0.099, 6.817, 27.707], [1.504, 4.254, 27.705], [-4.587, 9.379, 27.701], [-2.981, 6.817, 27.704], [-1.515, 5.957, 29.883], [0.08, 3.38, 29.863], [-6.007, 8.52, 29.872], [-4.396, 5.968, 29.868], [-2.779, 3.383, 29.863], [2.66, 8.522, 29.864], [-3.432, 13.66, 29.858], [-1.817, 11.064, 29.853], [-0.218, 8.506, 29.874], [1.363, 5.959, 29.867], [-4.721, 11.058, 29.853], [-3.118, 8.507, 29.87]]}, "structure_relaxed_in_r2scan": {"lattice_angstrom": [[3.846, 7.693, 0.0], [-7.693, 7.693, 0.0], [-1.038, 3.3, 45.457]], "species": ["V", "V", "V", "V", "V", "V", "V", "V", "V", "V", "V", "V", "C", "C", "C", "C", "C", "C", "C", "C", "C", "C", "C", "C", "V", "V", "V", "V", "V", "V", "V", "V", "V", "V", "V", "V", "Si", "Si", "Si", "Si", "Si", "Si", "Si", "Si", "Si", "Si", "V", "Si", "Si", "Si", "Si", "Si", "Si", "Si", "Si", "Si", "Si", "Si", "Si", "Si", "Si", "Si", "Si", "Si", "Si", "Si", "Si", "Si", "Si", "Si", "Si", "Si", "Si", "Si", "Si", "Si", "Si", "Si", "Si", "Si", "Si", "Si", "Si", "Si", "Si", "Si", "Si", "Si", "Si", "Si", "Si", "Si", "Si", "Si", "Si", "Si", "Si", "Si", "Si", "Si", "Si", "Si", "Si", "Si", "Si", "Si", "Si", "Si", "Si", "Si", "Si", "Si", "Si", "Si", "Si", "Si", "Si", "Si", "Si", "Si", "Si", "Si", "Si", "Si", "Si", "Si", "V", "V", "Si", "Si", "Si", "Si", "Si", "Si", "Si", "Si", "Si", "V", "V", "V", "V", "V", "V", "V", "V", "V", "V", "V", "V", "C", "C", "C", "C", "C", "C", "C", "C", "C", "C", "C", "C", "V", "V", "V", "V", "V", "V", "V", "V", "V", "V", "V", "V", "Al", "Al", "Al", "Al", "Al", "Al", "Al", "Al", "Al", "Al", "Al", "Al", "V", "V", "V", "V", "V", "V", "V", "V", "V", "V", "V", "V", "C", "C", "C", "C", "C", "C", "C", "C", "C", "C", "C", "C", "V", "V", "V", "V", "V", "V", "V", "V", "V", "V", "V", "V", "Al", "Al", "Al", "Al", "Al", "Al", "Al", "Al", "Al", "Al", "Al", "Al", "V", "V", "V", "V", "V", "V", "V", "V", "V", "V", "V", "V", "C", "C", "C", "C", "C", "C", "C", "C", "C", "C", "C", "C", "V", "V", "V", "V", "V", "V", "V", "V", "V", "V", "V", "V", "Al", "Al", "Al", "Al", "Al", "Al", "Al", "Al", "Al", "Al", "Al", "Al"], "cartesian_positions_angstrom": [[-2.266, 8.637, -13.594], [-0.671, 6.038, -13.504], [-3.54, 6.03, -13.514], [-5.18, 8.61, -13.544], [-0.989, 11.235, -13.507], [0.623, 8.661, -13.532], [-3.892, 11.264, -13.528], [-1.964, 3.513, -13.448], [0.961, 3.5, -13.473], [-0.343, 0.932, -13.487], [-2.624, 13.782, -13.482], [2.239, 6.075, -13.481], [-3.761, 9.498, -12.561], [-2.134, 6.884, -12.442], [-0.889, 9.502, -12.473], [-0.548, 4.372, -12.357], [0.729, 6.934, -12.445], [-3.445, 4.378, -12.325], [-6.624, 9.491, -12.392], [-5.045, 6.937, -12.419], [2.001, 9.509, -12.375], [-2.503, 12.096, -12.384], [-5.319, 12.048, -12.348], [-4.074, 14.651, -12.319], [-2.4, 10.354, -11.424], [-3.585, 7.795, -11.452], [-0.428, 2.659, -11.3], [-0.744, 7.795, -11.383], [0.899, 5.252, -11.328], [-2.019, 5.201, -11.125], [-5.136, 10.277, -11.311], [0.439, 10.343, -11.244], [-4.964, 5.294, -11.302], [2.081, 7.84, -11.295], [-6.535, 7.866, -11.234], [-3.969, 12.994, -11.176], [-1.868, 3.222, -9.425], [-3.554, 9.28, -9.502], [-3.859, 6.463, -9.464], [-0.214, 6.3, -9.478], [-0.375, 1.082, -9.367], [0.413, 8.702, -9.314], [-1.384, 10.269, -9.221], [-2.365, 13.52, -9.101], [2.154, 5.628, -9.075], [-5.868, 9.669, -8.88], [-1.859, 7.809, -8.371], [2.05, 7.642, -7.707], [-5.764, 7.691, -7.568], [-1.936, 11.757, -7.486], [1.891, 3.879, -7.514], [-1.95, 3.539, -7.149], [-2.094, 5.46, -8.363], [-1.907, 9.255, -6.6], [3.872, 7.683, -6.142], [0.067, 3.843, -6.058], [0.008, 7.658, -6.286], [-0.101, 11.552, -6.036], [-3.755, 7.638, -6.257], [-3.884, 11.533, -6.136], [0.0, 1.923, -4.76], [0.0, 5.77, -4.76], [0.0, 9.616, -4.76], [-3.846, 5.77, -4.76], [-3.846, 9.616, -4.76], [-3.846, 13.462, -4.76], [-1.923, 13.462, -3.4], [-5.77, 9.616, -3.4], [1.923, 5.77, -3.4], [1.923, 9.616, -3.4], [-1.923, 5.77, -3.4], [-1.923, 9.616, -3.4], [-5.77, 7.693, -2.04], [-5.77, 11.539, -2.04], [1.923, 7.693, -2.04], [-1.923, 3.846, -2.04], [-1.923, 7.693, -2.04], [-1.923, 11.539, -2.04], [0.0, 11.539, -0.68], [-3.846, 7.693, -0.68], [-3.846, 11.539, -0.68], [3.846, 7.693, -0.68], [0.0, 3.846, -0.68], [0.0, 7.693, -0.68], [-3.846, 5.77, 0.68], [-3.846, 9.616, 0.68], [-3.846, 13.462, 0.68], [0.0, 1.923, 0.68], [0.0, 5.77, 0.68], [0.0, 9.616, 0.68], [1.923, 9.616, 2.04], [-1.923, 5.77, 2.04], [-1.923, 9.616, 2.04], [-1.923, 13.462, 2.04], [-5.77, 9.616, 2.04], [1.923, 5.77, 2.04], [-1.923, 3.846, 3.4], [-1.923, 7.693, 3.4], [-1.923, 11.539, 3.4], [-5.77, 7.693, 3.4], [-5.77, 11.539, 3.4], [1.923, 7.693, 3.4], [3.846, 7.693, 4.76], [0.0, 3.846, 4.76], [0.0, 7.693, 4.76], [0.0, 11.539, 4.76], [-3.846, 7.693, 4.76], [-3.846, 11.539, 4.76], [0.003, 1.938, 6.169], [0.025, 5.772, 5.994], [0.012, 9.628, 6.191], [-3.96, 5.756, 6.118], [-3.831, 9.63, 6.193], [-3.749, 13.455, 6.129], [-1.921, 5.651, 7.214], [1.928, 5.869, 7.273], [-5.768, 9.777, 7.562], [1.935, 9.655, 7.594], [-1.903, 9.673, 7.598], [-1.919, 13.361, 7.669], [-1.827, 7.345, 8.709], [1.908, 4.149, 8.771], [1.851, 7.609, 8.778], [-1.872, 4.011, 8.846], [-5.84, 8.301, 9.41], [-1.831, 11.386, 9.319], [-5.756, 5.979, 10.133], [-1.854, 9.082, 10.181], [0.034, 4.412, 10.215], [0.06, 7.237, 10.291], [-4.033, 12.19, 10.362], [3.531, 7.216, 10.359], [-3.588, 7.203, 10.408], [-3.512, 4.666, 10.437], [0.4, 9.875, 10.52], [-4.189, 9.7, 10.589], [0.145, 1.913, 10.578], [-1.757, 11.067, 12.303], [-5.919, 8.556, 12.321], [-1.511, 5.933, 12.339], [1.39, 5.938, 12.358], [-3.406, 13.601, 12.374], [2.727, 8.527, 12.402], [-0.225, 8.507, 12.453], [-4.359, 5.946, 12.45], [-2.784, 3.419, 12.503], [-3.07, 8.525, 12.471], [0.126, 3.396, 12.489], [-4.643, 11.106, 12.526], [-1.922, 12.782, 13.515], [1.289, 7.64, 13.482], [-7.354, 7.666, 13.482], [-0.004, 5.122, 13.513], [-0.331, 10.233, 13.55], [-1.602, 7.63, 13.527], [-3.171, 10.249, 13.552], [-1.273, 2.524, 13.541], [-4.811, 12.81, 13.551], [-2.87, 5.12, 13.575], [-4.48, 7.659, 13.545], [-6.073, 10.219, 13.538], [-5.9, 6.811, 14.601], [2.769, 6.799, 14.608], [-0.455, 11.931, 14.651], [-0.107, 6.788, 14.625], [-1.715, 9.365, 14.644], [1.174, 9.341, 14.632], [0.216, 1.655, 14.627], [-3.3, 11.946, 14.657], [-1.387, 4.249, 14.634], [1.483, 4.248, 14.637], [-2.983, 6.794, 14.658], [-4.606, 9.357, 14.644], [-1.544, 5.918, 16.79], [0.052, 3.357, 16.787], [-6.037, 8.48, 16.782], [-4.454, 5.929, 16.784], [-2.832, 3.354, 16.783], [2.615, 8.482, 16.78], [-3.48, 13.628, 16.783], [-1.874, 11.048, 16.791], [-0.269, 8.479, 16.788], [1.334, 5.927, 16.782], [-4.763, 11.055, 16.783], [-3.152, 8.49, 16.794], [-1.388, 4.239, 18.931], [0.215, 1.676, 18.93], [-5.877, 6.805, 18.932], [-4.271, 4.24, 18.93], [1.179, 9.366, 18.932], [2.779, 6.805, 18.933], [-3.31, 11.934, 18.928], [-1.706, 9.367, 18.933], [-0.105, 6.805, 18.933], [1.498, 4.241, 18.931], [-4.594, 9.369, 18.932], [-2.99, 6.803, 18.93], [-2.87, 5.105, 20.04], [-1.267, 2.54, 20.04], [-7.359, 7.67, 20.041], [-1.91, 12.798, 20.038], [-0.306, 10.234, 20.04], [1.296, 7.669, 20.042], [-4.794, 12.799, 20.039], [-3.191, 10.234, 20.038], [-1.59, 7.668, 20.04], [0.014, 5.105, 20.04], [-6.077, 10.234, 20.039], [-4.474, 7.67, 20.039], [-1.471, 5.971, 21.149], [0.133, 3.406, 21.148], [-5.958, 8.535, 21.148], [-4.356, 5.971, 21.147], [-2.752, 3.406, 21.148], [2.697, 8.535, 21.149], [-3.393, 13.663, 21.149], [-1.791, 11.099, 21.147], [-0.188, 8.534, 21.149], [1.415, 5.971, 21.149], [-4.674, 11.1, 21.146], [-3.073, 8.535, 21.148], [-1.304, 4.288, 23.294], [0.299, 1.724, 23.294], [-5.792, 6.853, 23.295], [-4.19, 4.289, 23.294], [1.26, 9.418, 23.294], [2.864, 6.852, 23.295], [-3.227, 11.982, 23.295], [-1.625, 9.418, 23.294], [-0.021, 6.852, 23.294], [1.583, 4.288, 23.295], [-4.509, 9.418, 23.295], [-2.908, 6.853, 23.295], [-1.467, 5.973, 25.44], [0.136, 3.411, 25.44], [-5.954, 8.538, 25.441], [-4.354, 5.973, 25.441], [-2.751, 3.41, 25.44], [2.699, 8.538, 25.439], [-3.391, 13.665, 25.444], [-1.789, 11.103, 25.442], [-0.186, 8.538, 25.439], [1.418, 5.973, 25.442], [-4.671, 11.103, 25.443], [-3.07, 8.538, 25.441], [-2.868, 5.11, 26.548], [-1.267, 2.547, 26.547], [-7.356, 7.674, 26.549], [-1.906, 12.802, 26.553], [-0.304, 10.238, 26.548], [1.298, 7.673, 26.547], [-4.79, 12.802, 26.554], [-3.187, 10.236, 26.553], [-1.586, 7.672, 26.546], [0.016, 5.11, 26.548], [-6.073, 10.238, 26.549], [-4.47, 7.672, 26.547], [-1.384, 4.248, 27.658], [0.217, 1.682, 27.652], [-5.869, 6.812, 27.66], [-4.266, 4.245, 27.658], [1.179, 9.373, 27.654], [2.78, 6.812, 27.657], [-3.304, 11.936, 27.664], [-1.701, 9.368, 27.657], [-0.105, 6.809, 27.658], [1.499, 4.244, 27.657], [-4.588, 9.369, 27.657], [-2.986, 6.808, 27.656], [-1.556, 5.933, 29.822], [0.042, 3.363, 29.793], [-6.05, 8.503, 29.804], [-4.43, 5.94, 29.804], [-2.818, 3.359, 29.804], [2.618, 8.511, 29.791], [-3.47, 13.639, 29.789], [-1.848, 11.036, 29.789], [-0.248, 8.481, 29.812], [1.324, 5.936, 29.798], [-4.757, 11.042, 29.786], [-3.146, 8.472, 29.804]]}}, {"contact_face": "(0001)", "contact_strains_percent": [1.3, -4.7], "area_angstrom2": 118.4, "formula": "C68Al51Si131V138", "electron_barrier_eV": 0.51, "hole_barrier_eV": 0.61, "interface_energy_J_per_m2": 0.84, "rough_electron_barriers_at_the_semiconductors_upper_and_lower_faces_from_the_field_in_its_middle_eV": [0.56, 0.45], "depth_of_the_deepest_atom_whose_bonding_differs_from_the_bulks_angstrom": 4.3, "k_mesh": [4, 2, 1], "largest_force_eV_per_angstrom": 0.057, "relaxation_settled": true, "thickest_mixed_layer_angstrom": 0.5, "contact_atoms": 257, "contact_atoms_over_3.6_angstrom_from_the_semiconductors": 190, "structure_from_the_learned_potential": {"lattice_angstrom": [[7.693, 0.0, 0.0], [0.0, 15.386, 0.0], [1.414, 7.403, 46.055]], "species": ["V", "V", "V", "V", "V", "V", "V", "V", "V", "V", "V", "V", "V", "V", "V", "V", "V", "C", "C", "C", "C", "C", "C", "C", "C", "C", "C", "C", "C", "C", "C", "C", "C", "C", "V", "V", "V", "V", "V", "V", "V", "V", "V", "V", "V", "V", "V", "V", "V", "V", "V", "Si", "Si", "Si", "Si", "Si", "Si", "Si", "Si", "Si", "Si", "Si", "Si", "Si", "V", "V", "Si", "Si", "Si", "Si", "Si", "Si", "Si", "Si", "Si", "Si", "Si", "Si", "Si", "Si", "Si", "Si", "Si", "Si", "Si", "Si", "Si", "Si", "Si", "Si", "Si", "Si", "Si", "Si", "Si", "Si", "Si", "Si", "Si", "Si", "Si", "Si", "Si", "Si", "Si", "Si", "Si", "Si", "Si", "Si", "Si", "Si", "Si", "Si", "Si", "Si", "Si", "Si", "Si", "Si", "Si", "Si", "Si", "Si", "Si", "Si", "Si", "Si", "Si", "Si", "Si", "Si", "Si", "Si", "Si", "Si", "Si", "Si", "Si", "Si", "Si", "Si", "Si", "Si", "Si", "Si", "Si", "Si", "Si", "Si", "Si", "Si", "Si", "Si", "Si", "Si", "Si", "Si", "Si", "Si", "Si", "Si", "Si", "Si", "Si", "Si", "Si", "Si", "Si", "Si", "Si", "Si", "Si", "Si", "Si", "Si", "Si", "Si", "Si", "Si", "Si", "Si", "Si", "Si", "V", "V", "V", "V", "V", "V", "V", "V", "V", "V", "V", "V", "V", "V", "V", "V", "V", "C", "C", "C", "C", "C", "C", "C", "C", "C", "C", "C", "C", "C", "C", "C", "C", "C", "V", "V", "V", "V", "V", "V", "V", "V", "V", "V", "V", "V", "V", "V", "V", "V", "V", "Al", "Al", "Al", "Al", "Al", "Al", "Al", "Al", "Al", "Al", "Al", "Al", "Al", "Al", "Al", "Al", "Al", "V", "V", "V", "V", "V", "V", "V", "V", "V", "V", "V", "V", "V", "V", "V", "V", "V", "C", "C", "C", "C", "C", "C", "C", "C", "C", "C", "C", "C", "C", "C", "C", "C", "C", "V", "V", "V", "V", "V", "V", "V", "V", "V", "V", "V", "V", "V", "V", "V", "V", "V", "Al", "Al", "Al", "Al", "Al", "Al", "Al", "Al", "Al", "Al", "Al", "Al", "Al", "Al", "Al", "Al", "Al", "V", "V", "V", "V", "V", "V", "V", "V", "V", "V", "V", "V", "V", "V", "V", "V", "V", "C", "C", "C", "C", "C", "C", "C", "C", "C", "C", "C", "C", "C", "C", "C", "C", "C", "V", "V", "V", "V", "V", "V", "V", "V", "V", "V", "V", "V", "V", "V", "V", "V", "V", "Al", "Al", "Al", "Al", "Al", "Al", "Al", "Al", "Al", "Al", "Al", "Al", "Al", "Al", "Al", "Al", "Al"], "cartesian_positions_angstrom": [[5.896, 13.662, -14.919], [3.592, 0.117, -14.891], [6.34, 1.057, -14.895], [3.136, 12.768, -14.865], [0.93, 14.585, -14.862], [4.022, 2.859, -14.817], [5.403, 10.961, -14.855], [1.352, 1.939, -14.803], [0.45, 11.857, -14.838], [6.749, 3.751, -14.807], [1.784, 4.625, -14.772], [4.935, 8.255, -14.814], [2.676, 10.063, -14.806], [4.467, 5.53, -14.787], [2.219, 7.35, -14.787], [-0.027, 9.162, -14.804], [7.191, 6.467, -14.796], [6.98, 14.894, -13.815], [4.239, 13.979, -13.796], [4.682, 1.337, -13.756], [6.476, 12.18, -13.743], [1.974, 0.411, -13.698], [7.36, 2.219, -13.698], [3.752, 11.288, -13.701], [1.504, 13.092, -13.693], [2.4, 3.127, -13.591], [0.119, 4.95, -13.65], [2.826, 5.809, -13.617], [6.014, 9.476, -13.687], [3.277, 8.566, -13.65], [5.104, 4.024, -13.644], [5.535, 6.76, -13.649], [1.043, 10.368, -13.639], [0.571, 7.68, -13.638], [5.34, 15.192, -12.766], [3.103, 1.575, -12.577], [3.882, 7.037, -12.555], [0.68, 3.403, -12.532], [4.826, 12.489, -12.598], [-0.168, 13.395, -12.577], [4.368, 9.786, -12.564], [2.65, 14.298, -12.554], [7.063, 10.712, -12.55], [0.305, 0.686, -12.562], [5.724, 2.53, -12.503], [2.094, 11.616, -12.514], [6.164, 5.247, -12.512], [1.633, 8.894, -12.492], [1.148, 6.164, -12.532], [3.51, 4.297, -12.397], [6.603, 7.986, -12.494], [4.065, 0.056, -10.722], [1.05, 14.352, -10.693], [4.742, 8.2, -10.646], [6.563, 15.304, -10.665], [0.364, 11.978, -10.593], [0.864, 4.733, -10.483], [3.317, 10.448, -10.492], [3.516, 12.932, -10.46], [3.844, 2.476, -10.342], [4.019, 5.784, -10.327], [7.145, 6.597, -10.586], [0.175, 2.138, -10.374], [7.477, 9.494, -10.368], [5.644, 11.546, -10.221], [6.007, 3.994, -10.324], [5.83, 1.899, -8.996], [2.201, 5.634, -8.792], [5.586, 13.738, -9.139], [1.749, 9.603, -8.97], [5.643, 9.419, -8.86], [2.002, 1.998, -8.828], [1.936, 13.396, -8.762], [5.837, 5.917, -8.756], [5.649, 11.574, -7.642], [1.911, 7.665, -7.603], [5.915, 3.85, -7.538], [2.051, 3.81, -7.371], [1.994, 0.018, -7.504], [1.748, 11.452, -7.472], [5.741, 15.412, -7.469], [5.768, 7.722, -7.293], [3.767, 11.535, -6.183], [3.855, 0.014, -6.086], [3.988, 3.835, -6.113], [3.768, 7.697, -6.107], [-0.157, 11.534, -6.148], [0.027, 0.004, -6.157], [0.082, 3.852, -6.106], [0.069, 7.689, -6.103], [3.846, 13.462, -4.76], [3.846, 1.923, -4.76], [3.846, 5.77, -4.76], [3.846, 9.616, -4.76], [0.0, 13.462, -4.76], [0.0, 1.923, -4.76], [0.0, 5.77, -4.76], [0.0, 9.616, -4.76], [5.77, 9.616, -3.4], [5.77, 13.462, -3.4], [5.77, 1.923, -3.4], [5.77, 5.77, -3.4], [1.923, 9.616, -3.4], [1.923, 13.462, -3.4], [1.923, 1.923, -3.4], [1.923, 5.77, -3.4], [5.77, 11.539, -2.04], [5.77, 15.386, -2.04], [5.77, 3.846, -2.04], [5.77, 7.693, -2.04], [1.923, 11.539, -2.04], [1.923, 15.386, -2.04], [1.923, 3.846, -2.04], [1.923, 7.693, -2.04], [0.0, 7.693, -0.68], [0.0, 11.539, -0.68], [0.0, 0.0, -0.68], [0.0, 3.846, -0.68], [3.846, 7.693, -0.68], [3.846, 11.539, -0.68], [3.846, 0.0, -0.68], [3.846, 3.846, -0.68], [0.0, 9.616, 0.68], [0.0, 13.462, 0.68], [0.0, 1.923, 0.68], [0.0, 5.77, 0.68], [3.846, 9.616, 0.68], [3.846, 13.462, 0.68], [3.846, 1.923, 0.68], [3.846, 5.77, 0.68], [1.923, 5.77, 2.04], [1.923, 9.616, 2.04], [1.923, 13.462, 2.04], [1.923, 1.923, 2.04], [5.77, 5.77, 2.04], [5.77, 9.616, 2.04], [5.77, 13.462, 2.04], [5.77, 1.923, 2.04], [1.923, 7.693, 3.4], [1.923, 11.539, 3.4], [1.923, 15.386, 3.4], [1.923, 3.846, 3.4], [5.77, 7.693, 3.4], [5.77, 11.539, 3.4], [5.77, 15.386, 3.4], [5.77, 3.846, 3.4], [3.846, 3.846, 4.76], [3.846, 7.693, 4.76], [3.846, 11.539, 4.76], [3.846, 0.0, 4.76], [0.0, 3.846, 4.76], [0.0, 7.693, 4.76], [0.0, 11.539, 4.76], [0.0, 0.0, 4.76], [3.691, 5.779, 6.062], [3.842, 9.654, 6.107], [3.969, 13.457, 6.143], [3.994, 1.931, 6.204], [7.543, 5.764, 6.209], [7.579, 9.614, 6.133], [7.788, 13.42, 6.072], [0.036, 1.916, 6.113], [2.037, 12.738, 7.319], [1.834, 10.296, 7.271], [1.981, 2.054, 7.388], [1.818, 5.668, 7.505], [5.953, 13.396, 7.496], [5.487, 5.912, 7.496], [5.674, 9.637, 7.611], [5.96, 1.852, 7.686], [2.058, 3.805, 8.99], [5.852, 11.568, 9.026], [6.145, 15.228, 9.01], [5.452, 7.715, 9.066], [4.728, 4.605, 9.288], [2.416, 7.024, 9.262], [1.782, 0.722, 9.24], [7.792, 8.396, 9.392], [6.928, 3.333, 9.282], [1.213, 13.701, 9.328], [2.764, 9.431, 9.328], [0.589, 10.875, 9.356], [3.426, 12.189, 9.411], [3.759, 14.818, 9.421], [5.783, 1.771, 11.178], [0.319, 15.295, 11.134], [3.477, 3.61, 11.17], [4.004, 6.356, 11.173], [0.804, 2.696, 11.135], [1.25, 5.428, 11.194], [7.62, 12.592, 11.217], [6.672, 7.275, 11.279], [4.419, 9.043, 11.244], [6.205, 4.508, 11.269], [2.197, 10.845, 11.295], [5.303, 14.48, 11.32], [1.693, 8.146, 11.318], [3.068, 0.866, 11.347], [7.157, 9.948, 11.334], [2.664, 13.537, 11.357], [4.903, 11.749, 11.359], [7.417, 1.48, 12.27], [2.893, 5.122, 12.286], [5.161, 3.287, 12.326], [5.611, 6.022, 12.386], [0.2, 4.197, 12.324], [3.378, 7.836, 12.385], [6.99, 14.138, 12.371], [2.433, 2.405, 12.36], [4.735, 0.59, 12.416], [0.642, 6.906, 12.394], [1.99, 15.067, 12.408], [6.077, 8.726, 12.432], [1.546, 12.344, 12.435], [1.095, 9.644, 12.451], [3.831, 10.533, 12.45], [6.549, 11.443, 12.468], [4.29, 13.252, 12.49], [6.825, 2.984, 13.474], [4.526, 4.801, 13.486], [1.831, 3.907, 13.477], [1.343, 1.206, 13.487], [6.396, 0.3, 13.512], [2.312, 6.595, 13.506], [7.277, 5.69, 13.516], [4.11, 2.118, 13.512], [5.001, 7.504, 13.54], [0.923, 13.874, 13.536], [2.761, 9.321, 13.57], [0.042, 8.4, 13.577], [5.956, 12.964, 13.579], [5.473, 10.214, 13.581], [0.496, 11.147, 13.588], [3.663, 14.778, 13.59], [3.203, 12.037, 13.596], [7.558, 12.653, 15.741], [4.839, 11.745, 15.74], [2.123, 10.828, 15.745], [0.303, 15.371, 15.713], [5.294, 14.469, 15.729], [2.562, 13.557, 15.733], [0.742, 2.699, 15.691], [5.732, 1.791, 15.701], [3.002, 0.901, 15.709], [1.204, 5.404, 15.702], [6.173, 4.494, 15.691], [3.457, 3.605, 15.699], [1.67, 8.108, 15.726], [6.634, 7.205, 15.721], [3.918, 6.304, 15.709], [7.099, 9.927, 15.741], [4.38, 9.019, 15.736], [5.919, 12.953, 17.912], [3.204, 12.046, 17.913], [0.488, 11.138, 17.916], [6.371, 0.286, 17.906], [3.654, 14.766, 17.904], [0.94, 13.86, 17.912], [6.821, 2.995, 17.898], [4.106, 2.092, 17.899], [1.39, 1.189, 17.902], [7.274, 5.702, 17.901], [4.559, 4.8, 17.9], [1.842, 3.898, 17.9], [0.036, 8.418, 17.91], [5.012, 7.512, 17.908], [2.296, 6.608, 17.906], [5.466, 10.232, 17.914], [2.75, 9.324, 17.913], [6.983, 14.162, 19.051], [4.268, 13.257, 19.05], [1.553, 12.35, 19.053], [7.435, 1.491, 19.047], [4.72, 0.586, 19.046], [2.006, 15.068, 19.048], [0.194, 4.201, 19.045], [5.173, 3.297, 19.044], [2.458, 2.394, 19.044], [0.647, 6.913, 19.048], [5.625, 6.008, 19.046], [2.91, 5.104, 19.045], [1.1, 9.63, 19.053], [6.078, 8.724, 19.051], [3.362, 7.818, 19.051], [6.53, 11.444, 19.054], [3.815, 10.537, 19.053], [7.597, 12.654, 20.2], [4.882, 11.748, 20.199], [2.167, 10.842, 20.2], [0.357, 15.371, 20.196], [5.334, 14.466, 20.196], [2.62, 13.56, 20.198], [0.809, 2.697, 20.193], [5.786, 1.793, 20.193], [3.072, 0.889, 20.193], [1.261, 5.408, 20.193], [6.239, 4.504, 20.192], [3.524, 3.6, 20.192], [1.714, 8.122, 20.198], [6.692, 7.217, 20.195], [3.977, 6.312, 20.195], [7.144, 9.934, 20.199], [4.429, 9.029, 20.199], [5.968, 12.957, 22.381], [3.253, 12.052, 22.38], [0.538, 11.147, 22.38], [6.422, 0.285, 22.38], [3.707, 14.766, 22.38], [0.992, 13.862, 22.381], [6.874, 2.998, 22.377], [4.159, 2.093, 22.378], [1.444, 1.189, 22.379], [7.326, 5.714, 22.377], [4.612, 4.808, 22.376], [1.896, 3.903, 22.377], [0.085, 8.43, 22.379], [5.064, 7.524, 22.378], [2.349, 6.619, 22.377], [5.516, 10.242, 22.38], [2.8, 9.336, 22.379], [7.593, 12.65, 24.568], [4.878, 11.746, 24.567], [2.164, 10.841, 24.566], [0.353, 15.36, 24.569], [5.331, 14.457, 24.569], [2.616, 13.553, 24.569], [0.806, 2.688, 24.564], [5.784, 1.782, 24.566], [3.068, 0.878, 24.567], [1.26, 5.405, 24.561], [6.238, 4.499, 24.562], [3.522, 3.593, 24.561], [1.712, 8.124, 24.562], [6.691, 7.218, 24.563], [3.976, 6.312, 24.561], [7.142, 9.936, 24.565], [4.427, 9.03, 24.563], [6.979, 14.155, 25.714], [4.264, 13.251, 25.713], [1.549, 12.348, 25.711], [7.432, 1.48, 25.71], [4.716, 0.576, 25.712], [2.001, 15.058, 25.713], [0.193, 4.196, 25.705], [5.17, 3.29, 25.706], [2.455, 2.385, 25.706], [0.647, 6.916, 25.706], [5.625, 6.009, 25.706], [2.909, 5.103, 25.703], [1.098, 9.634, 25.707], [6.077, 8.728, 25.707], [3.362, 7.823, 25.704], [6.527, 11.444, 25.71], [3.812, 10.539, 25.707], [5.913, 12.949, 26.861], [3.197, 12.045, 26.86], [0.486, 11.143, 26.857], [6.366, 0.272, 26.861], [3.65, 14.754, 26.863], [0.937, 13.852, 26.864], [6.822, 2.984, 26.851], [4.104, 2.08, 26.854], [1.39, 1.177, 26.858], [7.279, 5.704, 26.849], [4.56, 4.796, 26.845], [1.846, 3.89, 26.848], [0.038, 8.428, 26.852], [5.014, 7.521, 26.847], [2.301, 6.612, 26.846], [5.462, 10.238, 26.853], [2.749, 9.333, 26.852], [7.525, 12.653, 29.058], [4.809, 11.748, 29.052], [2.103, 10.837, 29.053], [0.293, 15.362, 29.055], [5.267, 14.45, 29.058], [2.551, 13.546, 29.065], [0.755, 2.685, 29.036], [5.721, 1.776, 29.04], [3.008, 0.872, 29.052], [1.236, 5.393, 29.015], [6.186, 4.488, 29.013], [3.471, 3.582, 29.028], [1.684, 8.121, 29.024], [6.65, 7.22, 29.008], [3.936, 6.303, 29.011], [7.082, 9.949, 29.031], [4.37, 9.037, 29.032]]}, "structure_relaxed_in_r2scan": {"lattice_angstrom": [[7.693, 0.0, 0.0], [0.0, 15.386, 0.0], [1.42, 7.415, 46.026]], "species": ["V", "V", "V", "V", "V", "V", "V", "V", "V", "V", "V", "V", "V", "V", "V", "V", "V", "C", "C", "C", "C", "C", "C", "C", "C", "C", "C", "C", "C", "C", "C", "C", "C", "C", "V", "V", "V", "V", "V", "V", "V", "V", "V", "V", "V", "V", "V", "V", "V", "V", "V", "Si", "Si", "Si", "Si", "Si", "Si", "Si", "Si", "Si", "Si", "Si", "Si", "Si", "V", "V", "Si", "Si", "Si", "Si", "Si", "Si", "Si", "Si", "Si", "Si", "Si", "Si", "Si", "Si", "Si", "Si", "Si", "Si", "Si", "Si", "Si", "Si", "Si", "Si", "Si", "Si", "Si", "Si", "Si", "Si", "Si", "Si", "Si", "Si", "Si", "Si", "Si", "Si", "Si", "Si", "Si", "Si", "Si", "Si", "Si", "Si", "Si", "Si", "Si", "Si", "Si", "Si", "Si", "Si", "Si", "Si", "Si", "Si", "Si", "Si", "Si", "Si", "Si", "Si", "Si", "Si", "Si", "Si", "Si", "Si", "Si", "Si", "Si", "Si", "Si", "Si", "Si", "Si", "Si", "Si", "Si", "Si", "Si", "Si", "Si", "Si", "Si", "Si", "Si", "Si", "Si", "Si", "Si", "Si", "Si", "Si", "Si", "Si", "Si", "Si", "Si", "Si", "Si", "Si", "Si", "Si", "Si", "Si", "Si", "Si", "Si", "Si", "Si", "Si", "Si", "Si", "Si", "Si", "V", "V", "V", "V", "V", "V", "V", "V", "V", "V", "V", "V", "V", "V", "V", "V", "V", "C", "C", "C", "C", "C", "C", "C", "C", "C", "C", "C", "C", "C", "C", "C", "C", "C", "V", "V", "V", "V", "V", "V", "V", "V", "V", "V", "V", "V", "V", "V", "V", "V", "V", "Al", "Al", "Al", "Al", "Al", "Al", "Al", "Al", "Al", "Al", "Al", "Al", "Al", "Al", "Al", "Al", "Al", "V", "V", "V", "V", "V", "V", "V", "V", "V", "V", "V", "V", "V", "V", "V", "V", "V", "C", "C", "C", "C", "C", "C", "C", "C", "C", "C", "C", "C", "C", "C", "C", "C", "C", "V", "V", "V", "V", "V", "V", "V", "V", "V", "V", "V", "V", "V", "V", "V", "V", "V", "Al", "Al", "Al", "Al", "Al", "Al", "Al", "Al", "Al", "Al", "Al", "Al", "Al", "Al", "Al", "Al", "Al", "V", "V", "V", "V", "V", "V", "V", "V", "V", "V", "V", "V", "V", "V", "V", "V", "V", "C", "C", "C", "C", "C", "C", "C", "C", "C", "C", "C", "C", "C", "C", "C", "C", "C", "V", "V", "V", "V", "V", "V", "V", "V", "V", "V", "V", "V", "V", "V", "V", "V", "V", "Al", "Al", "Al", "Al", "Al", "Al", "Al", "Al", "Al", "Al", "Al", "Al", "Al", "Al", "Al", "Al", "Al"], "cartesian_positions_angstrom": [[5.885, 13.654, -14.938], [3.581, 0.103, -14.909], [6.322, 1.033, -14.923], [3.124, 12.764, -14.873], [0.918, 14.573, -14.888], [4.013, 2.846, -14.845], [5.394, 10.958, -14.865], [1.338, 1.926, -14.824], [0.431, 11.856, -14.848], [6.739, 3.741, -14.831], [1.766, 4.617, -14.801], [4.924, 8.248, -14.828], [2.664, 10.056, -14.821], [4.457, 5.521, -14.815], [2.213, 7.338, -14.811], [-0.039, 9.156, -14.823], [7.194, 6.464, -14.822], [6.98, 14.879, -13.845], [4.238, 13.968, -13.82], [4.671, 1.324, -13.789], [6.472, 12.171, -13.747], [1.968, 0.399, -13.721], [7.359, 2.204, -13.736], [3.753, 11.276, -13.71], [1.511, 13.081, -13.708], [2.397, 3.122, -13.625], [0.121, 4.934, -13.675], [2.824, 5.792, -13.652], [6.008, 9.465, -13.702], [3.276, 8.545, -13.669], [5.099, 4.01, -13.674], [5.534, 6.754, -13.682], [1.04, 10.369, -13.653], [0.572, 7.665, -13.655], [5.341, 15.183, -12.791], [3.101, 1.578, -12.599], [3.886, 7.006, -12.576], [0.706, 3.368, -12.542], [4.839, 12.477, -12.608], [-0.16, 13.391, -12.579], [4.373, 9.756, -12.572], [2.665, 14.302, -12.555], [7.062, 10.694, -12.556], [0.302, 0.672, -12.59], [5.731, 2.52, -12.533], [2.108, 11.604, -12.519], [6.174, 5.23, -12.553], [1.636, 8.872, -12.523], [1.173, 6.142, -12.54], [3.535, 4.285, -12.39], [6.614, 7.974, -12.489], [4.08, 0.102, -10.74], [1.117, 14.303, -10.712], [4.766, 8.167, -10.67], [6.573, 15.154, -10.708], [0.365, 11.935, -10.603], [0.884, 4.679, -10.491], [3.347, 10.44, -10.489], [3.553, 12.965, -10.446], [3.832, 2.52, -10.378], [3.978, 5.755, -10.36], [7.136, 6.513, -10.608], [0.195, 2.054, -10.414], [7.418, 9.443, -10.429], [5.659, 11.554, -10.212], [6.018, 3.968, -10.401], [5.829, 1.924, -8.984], [2.191, 5.616, -8.789], [5.596, 13.713, -9.068], [1.712, 9.596, -9.002], [5.589, 9.463, -8.879], [2.02, 2.006, -8.846], [1.984, 13.402, -8.732], [5.812, 5.919, -8.776], [5.659, 11.608, -7.611], [1.886, 7.662, -7.619], [5.905, 3.859, -7.53], [2.041, 3.803, -7.355], [2.005, 0.033, -7.504], [1.762, 11.442, -7.474], [5.744, 15.427, -7.464], [5.746, 7.742, -7.319], [3.77, 11.538, -6.172], [3.857, 0.018, -6.082], [3.982, 3.833, -6.105], [3.75, 7.697, -6.117], [-0.141, 11.533, -6.143], [0.034, 0.007, -6.158], [0.069, 3.857, -6.102], [0.047, 7.689, -6.112], [3.846, 13.462, -4.76], [3.846, 1.923, -4.76], [3.846, 5.77, -4.76], [3.846, 9.616, -4.76], [0.0, 13.462, -4.76], [0.0, 1.923, -4.76], [0.0, 5.77, -4.76], [0.0, 9.616, -4.76], [5.77, 9.616, -3.4], [5.77, 13.462, -3.4], [5.77, 1.923, -3.4], [5.77, 5.77, -3.4], [1.923, 9.616, -3.4], [1.923, 13.462, -3.4], [1.923, 1.923, -3.4], [1.923, 5.77, -3.4], [5.77, 11.539, -2.04], [5.77, 15.386, -2.04], [5.77, 3.846, -2.04], [5.77, 7.693, -2.04], [1.923, 11.539, -2.04], [1.923, 15.386, -2.04], [1.923, 3.846, -2.04], [1.923, 7.693, -2.04], [0.0, 7.693, -0.68], [0.0, 11.539, -0.68], [0.0, 0.0, -0.68], [0.0, 3.846, -0.68], [3.846, 7.693, -0.68], [3.846, 11.539, -0.68], [3.846, 0.0, -0.68], [3.846, 3.846, -0.68], [0.0, 9.616, 0.68], [0.0, 13.462, 0.68], [0.0, 1.923, 0.68], [0.0, 5.77, 0.68], [3.846, 9.616, 0.68], [3.846, 13.462, 0.68], [3.846, 1.923, 0.68], [3.846, 5.77, 0.68], [1.923, 5.77, 2.04], [1.923, 9.616, 2.04], [1.923, 13.462, 2.04], [1.923, 1.923, 2.04], [5.77, 5.77, 2.04], [5.77, 9.616, 2.04], [5.77, 13.462, 2.04], [5.77, 1.923, 2.04], [1.923, 7.693, 3.4], [1.923, 11.539, 3.4], [1.923, 15.386, 3.4], [1.923, 3.846, 3.4], [5.77, 7.693, 3.4], [5.77, 11.539, 3.4], [5.77, 15.386, 3.4], [5.77, 3.846, 3.4], [3.846, 3.846, 4.76], [3.846, 7.693, 4.76], [3.846, 11.539, 4.76], [3.846, 0.0, 4.76], [0.0, 3.846, 4.76], [0.0, 7.693, 4.76], [0.0, 11.539, 4.76], [0.0, 0.0, 4.76], [3.706, 5.782, 6.065], [3.879, 9.652, 6.118], [3.943, 13.464, 6.151], [3.98, 1.928, 6.201], [7.562, 5.767, 6.205], [7.609, 9.621, 6.115], [7.772, 13.422, 6.068], [0.028, 1.915, 6.12], [2.008, 12.755, 7.306], [1.857, 10.264, 7.27], [1.977, 2.069, 7.398], [1.84, 5.675, 7.519], [5.926, 13.436, 7.488], [5.519, 5.949, 7.476], [5.752, 9.675, 7.617], [5.936, 1.844, 7.679], [2.138, 3.799, 9.046], [5.874, 11.637, 9.048], [6.164, 15.217, 9.052], [5.392, 7.703, 9.113], [4.732, 4.761, 9.337], [2.39, 6.97, 9.337], [1.783, 0.776, 9.278], [7.698, 8.427, 9.386], [6.845, 3.317, 9.317], [1.252, 13.658, 9.36], [2.841, 9.494, 9.387], [0.609, 10.839, 9.404], [3.465, 12.135, 9.451], [3.752, 14.799, 9.423], [5.781, 1.742, 11.212], [0.333, 15.278, 11.119], [3.497, 3.596, 11.208], [4.005, 6.354, 11.19], [0.82, 2.712, 11.129], [1.247, 5.422, 11.22], [7.603, 12.576, 11.206], [6.668, 7.249, 11.299], [4.44, 9.047, 11.309], [6.202, 4.505, 11.293], [2.207, 10.845, 11.33], [5.319, 14.472, 11.342], [1.695, 8.165, 11.3], [3.078, 0.863, 11.366], [7.162, 9.936, 11.389], [2.683, 13.525, 11.383], [4.928, 11.737, 11.399], [7.428, 1.47, 12.283], [2.894, 5.113, 12.324], [5.16, 3.276, 12.367], [5.605, 6.014, 12.421], [0.187, 4.188, 12.361], [3.366, 7.836, 12.417], [6.997, 14.133, 12.384], [2.438, 2.405, 12.386], [4.731, 0.576, 12.462], [0.64, 6.912, 12.411], [2.001, 15.056, 12.442], [6.076, 8.712, 12.475], [1.552, 12.34, 12.47], [1.104, 9.639, 12.499], [3.836, 10.528, 12.502], [6.56, 11.439, 12.514], [4.294, 13.245, 12.527], [6.815, 2.971, 13.499], [4.517, 4.797, 13.519], [1.821, 3.904, 13.506], [1.34, 1.201, 13.504], [6.395, 0.286, 13.541], [2.29, 6.604, 13.527], [7.264, 5.694, 13.539], [4.094, 2.109, 13.546], [4.995, 7.498, 13.575], [0.911, 13.868, 13.557], [2.747, 9.324, 13.608], [0.033, 8.399, 13.612], [5.952, 12.965, 13.615], [5.475, 10.221, 13.623], [0.494, 11.155, 13.628], [3.658, 14.77, 13.625], [3.2, 12.042, 13.635], [7.538, 12.648, 15.768], [4.819, 11.737, 15.769], [2.102, 10.82, 15.771], [0.286, 15.364, 15.731], [5.275, 14.46, 15.752], [2.534, 13.549, 15.756], [0.723, 2.685, 15.708], [5.712, 1.777, 15.718], [2.976, 0.895, 15.727], [1.185, 5.392, 15.718], [6.158, 4.479, 15.708], [3.439, 3.594, 15.718], [1.652, 8.094, 15.75], [6.614, 7.188, 15.743], [3.895, 6.29, 15.726], [7.08, 9.915, 15.768], [4.36, 9.007, 15.759], [5.911, 12.953, 17.919], [3.195, 12.049, 17.921], [0.481, 11.141, 17.922], [6.364, 0.284, 17.908], [3.648, 14.765, 17.908], [0.931, 13.862, 17.917], [6.816, 2.994, 17.898], [4.1, 2.092, 17.9], [1.383, 1.188, 17.904], [7.269, 5.703, 17.902], [4.553, 4.802, 17.899], [1.836, 3.897, 17.898], [0.028, 8.42, 17.914], [5.005, 7.514, 17.911], [2.29, 6.608, 17.907], [5.457, 10.233, 17.92], [2.743, 9.327, 17.92], [6.984, 14.159, 19.061], [4.27, 13.254, 19.061], [1.554, 12.347, 19.064], [7.438, 1.486, 19.052], [4.724, 0.582, 19.052], [2.008, 15.064, 19.056], [0.198, 4.195, 19.048], [5.176, 3.292, 19.047], [2.461, 2.389, 19.048], [0.65, 6.908, 19.054], [5.629, 6.003, 19.051], [2.914, 5.098, 19.049], [1.102, 9.626, 19.063], [6.08, 8.719, 19.059], [3.365, 7.813, 19.058], [6.532, 11.44, 19.065], [3.816, 10.534, 19.064], [7.607, 12.646, 20.208], [4.891, 11.74, 20.208], [2.176, 10.834, 20.208], [0.368, 15.363, 20.202], [5.344, 14.458, 20.204], [2.63, 13.553, 20.205], [0.822, 2.688, 20.197], [5.798, 1.784, 20.197], [3.084, 0.881, 20.199], [1.274, 5.397, 20.197], [6.252, 4.493, 20.195], [3.537, 3.59, 20.196], [1.725, 8.112, 20.203], [6.704, 7.207, 20.2], [3.989, 6.302, 20.198], [7.154, 9.925, 20.207], [4.44, 9.019, 20.205], [5.994, 12.959, 22.375], [3.278, 12.054, 22.375], [0.562, 11.147, 22.375], [6.448, 0.286, 22.373], [3.732, 14.767, 22.374], [1.018, 13.863, 22.374], [6.901, 2.999, 22.37], [4.186, 2.093, 22.371], [1.471, 1.19, 22.373], [7.352, 5.713, 22.368], [4.638, 4.807, 22.369], [1.923, 3.903, 22.369], [0.11, 8.43, 22.371], [5.09, 7.524, 22.37], [2.374, 6.618, 22.369], [5.54, 10.243, 22.374], [2.825, 9.336, 22.372], [7.608, 12.646, 24.547], [4.892, 11.742, 24.545], [2.177, 10.838, 24.543], [0.368, 15.357, 24.547], [5.345, 14.453, 24.547], [2.63, 13.55, 24.547], [0.819, 2.684, 24.541], [5.798, 1.778, 24.545], [3.083, 0.874, 24.545], [1.271, 5.401, 24.537], [6.25, 4.495, 24.539], [3.535, 3.588, 24.539], [1.723, 8.12, 24.539], [6.702, 7.213, 24.539], [3.988, 6.307, 24.536], [7.155, 9.932, 24.542], [4.44, 9.026, 24.539], [6.985, 14.154, 25.695], [4.268, 13.251, 25.694], [1.554, 12.347, 25.692], [7.438, 1.48, 25.691], [4.722, 0.576, 25.694], [2.007, 15.058, 25.694], [0.197, 4.195, 25.684], [5.175, 3.29, 25.686], [2.46, 2.384, 25.686], [0.65, 6.915, 25.683], [5.628, 6.008, 25.683], [2.912, 5.101, 25.68], [1.102, 9.634, 25.686], [6.081, 8.728, 25.684], [3.364, 7.821, 25.681], [6.532, 11.443, 25.69], [3.816, 10.539, 25.686], [5.907, 12.952, 26.84], [3.192, 12.048, 26.84], [0.479, 11.146, 26.837], [6.361, 0.278, 26.842], [3.645, 14.759, 26.844], [0.932, 13.857, 26.843], [6.816, 2.991, 26.832], [4.099, 2.086, 26.835], [1.385, 1.182, 26.838], [7.271, 5.708, 26.827], [4.552, 4.802, 26.825], [1.839, 3.894, 26.825], [0.03, 8.43, 26.829], [5.006, 7.524, 26.825], [2.293, 6.615, 26.822], [5.455, 10.24, 26.831], [2.743, 9.336, 26.829], [7.512, 12.653, 29.023], [4.792, 11.744, 29.013], [2.084, 10.829, 29.016], [0.278, 15.36, 29.022], [5.252, 14.444, 29.024], [2.537, 13.539, 29.027], [0.739, 2.678, 29.005], [5.702, 1.771, 29.01], [2.992, 0.863, 29.02], [1.217, 5.382, 28.978], [6.164, 4.482, 28.984], [3.449, 3.575, 29.0], [1.662, 8.114, 28.985], [6.628, 7.212, 28.969], [3.916, 6.294, 28.974], [7.058, 9.948, 28.994], [4.35, 9.032, 28.995]]}}], "notes_on_the_results": {"notes": ["the search could add or remove atoms at the chemical potentials given, as if from a reservoir, and the interface energy includes what that gained; had the two crystals been their only source, with pure elements left over, the same cells would give 1.95 J/m², or less if those elements reacted in turn"]}, "run_times": ["structure search with the learned potential PET-MAD, 3 runs (281 to 388 atoms): 1,068 to 2,408 s each on 16 vCPUs (AMD EPYC, Intel Xeon).", "r²SCAN relaxation in our DFT code, 2 runs (281 atoms): 514 to 665 s each on 16 vCPUs (AMD EPYC).", "r²SCAN single point in our DFT code (281 atoms): 431 s on 60 vCPUs (AMD EPYC).", "r²SCAN single point in our DFT code, 2 runs (281 to 388 atoms): 272 to 381 s each on 60 vCPUs (AMD EPYC).", "r²SCAN relaxation in our DFT code (388 atoms): 633 s on 60 vCPUs (Intel Xeon)."]}